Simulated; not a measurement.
{"material": "amorphous La₀.₈Si₀.₂O₁.₆ on monolayer WS₂", "family": "amorphous insulators on monolayer channels", "design": {"channel": "WS2", "host": "La", "guest": "Si", "share": 0.2, "nitrogen": 0}, "what": "one periodic stack of amorphous La₀.₈Si₀.₂O₁.₆ and monolayer WS₂, with two interfaces", "formula": "La32W12H8O68S24Si8", "method": "A stack is periodic, with one perfect trigonal prismatic sheet of 12 formula units between the two faces of a film of the insulator. The film was melted and quenched alone by the learned potential PET-MAD, with every mass set to 25 u, and four hydrogens on each face, which extra anions balance (two H₂O in an oxide). Restraints kept it within 21 Å, the anions apart, and each hydrogen on an anion near its face. That potential, with D3's dispersion, laid the sheet on the film and set the stack's height. Then r²SCAN+rVV10 relaxed its atoms for up to about eight steps at Γ, and r²SCAN at one other k-point lined up the sheet and the film's middle by the potentials at their atoms. The insulator's edges are medians over 6 cells of the glass alone, which PET-MAD quenched and r²SCAN relaxed. They are from PBE0 with 1/ε∞ of exact exchange, in one snapshot of PET-MAD's zero-point and 300 K vibrations. The sheet is cut from the 2H crystal, as r²SCAN+rVV10 relaxes that. Its edges are the free sheet's in HSE06, each moved as spin–orbit coupling moves r²SCAN's. The code is our DFT code, but for the crystal, the spin–orbit shifts and the glass's ε∞, which are VASP's.", "check_against_measurements": {"summary": "This method failed its check, against 20 barriers for holes by photoemission on MoS₂ and WS₂ of one or more layers. A change of insulator was 1.31 eV off (root mean square), where 0.5 was allowed and predicting no change gives 1.28. The values were 1.0 eV off, and the worst, one each of TiO₂ and ZnO, 2.5 eV. Three changes of channel on silica were 0.95 eV off, against 0.57. Six conduction edges by internal photoemission were from 0.4 eV too low to 1.4 eV too high. These figures are from before hydrogen was tethered to the anions in the melt. The channel's gap, which the barrier for electrons subtracts, is unchecked, as are the density, the permittivity and the bonds.", "properties": {}}, "caveats": ["The barriers rest on the dipoles of the film's faces, which the potential and the assumed amount of hydrogen set, and the standard errors leave that out. The potential feels no long-range field, and nothing keeps a film unpolarised. So a stack's barriers are for the film's middle, between faces whose own can differ by 2 eV. An insulator that is grown on a sheet may meet it quite differently, and its screening of the sheet's gap isn't included.", "A stack has a gap if r²SCAN gives it over 0.3 eV at its one k-point. The others are averaged in, and the mean is unsound if they are the majority.", "By our own rule, a cell is partly crystallised if its cations' strongest Bragg peak is over half a perfect crystal's. Glassy ones have 0.15 to 0.4 of it, and some lie between.", "The hybrid's gaps of these glasses can miss those of real films by about 2 eV either way. Silica's is 9.9 eV against a measured 8.9 (Afanas'ev and Stesmans, 2000).", "The quick quench leaves defects in some films, such as molecules of water, or silicon with under four anions."], "this_stack": {"electron_barrier_ev": 3.688, "hole_barrier_ev": 0.055, "r2scan_gap_at_one_k_point_ev": 1.231}, "mean_of_all_stacks": {"electron_barrier_ev": 3.402, "hole_barrier_ev": 0.341, "percent_with_a_gap": 100.0}, "partly_crystallised": false, "strongest_bragg_peak_of_the_cations": 0.229, "closest_pair_across_without_hydrogen": {"atoms": "S–O", "angstrom": 2.9}, "hydrogens_on_no_anion": 0, "oxygens_with_two_or_more_hydrogens": 0, "silicons_with_under_four_anions": 0, "quench_ps": 14.7, "structure_from_learned_potential": {"lattice_angstrom": [[10.97, 0.0, 0.0], [-5.485, 9.5, 0.0], [0.0, 0.0, 24.143]], "sites_fractional": [["W", 0.1603, 0.668, 0.0555], ["S", 0.8268, 0.3352, 0.9911], ["S", 0.8259, 0.333, 0.1201], ["W", 0.3267, 0.0008, 0.0553], ["S", 0.9921, 0.6672, 0.9919], ["S", 0.9939, 0.6671, 0.1215], ["W", 0.1597, 0.1696, 0.0554], ["S", 0.8278, 0.8329, 0.9912], ["S", 0.8249, 0.8349, 0.1192], ["W", 0.3263, 0.5006, 0.0542], ["S", 0.9944, 0.1689, 0.9898], ["S", 0.993, 0.168, 0.1196], ["W", 0.4921, 0.8351, 0.0532], ["S", 0.1596, 0.5011, 0.9898], ["S", 0.1608, 0.5007, 0.1195], ["W", 0.4935, 0.3354, 0.0555], ["S", 0.1562, 0.0004, 0.9925], ["S", 0.1607, 0.0031, 0.1199], ["W", 0.6598, 0.6663, 0.0544], ["S", 0.3266, 0.3337, 0.99], ["S", 0.3268, 0.3363, 0.12], ["W", 0.8275, 0.0024, 0.0544], ["S", 0.4938, 0.6675, 0.989], ["S", 0.4934, 0.67, 0.1175], ["W", 0.6596, 0.1685, 0.0551], ["S", 0.3246, 0.8338, 0.9896], ["S", 0.3281, 0.8353, 0.1198], ["W", 0.8258, 0.5009, 0.0563], ["S", 0.4936, 0.1692, 0.991], ["S", 0.4927, 0.1675, 0.1202], ["W", 0.9929, 0.833, 0.0568], ["S", 0.6602, 0.5004, 0.9902], ["S", 0.659, 0.502, 0.1205], ["W", 0.9931, 0.3341, 0.0551], ["S", 0.6604, 0.0029, 0.9894], ["S", 0.6584, 0.9999, 0.118], ["O", 0.6818, 0.735, 0.3261], ["O", 0.1154, 0.9895, 0.6805], ["La", 0.0034, 0.3071, 0.2839], ["O", 0.722, 0.4852, 0.3221], ["La", 0.4661, 0.4114, 0.3102], ["Si", 0.7901, 0.2658, 0.3871], ["O", 0.5249, 0.8517, 0.8528], ["La", 0.1602, 0.137, 0.5965], ["La", 0.4612, 0.995, 0.5733], ["La", 0.46, 0.1426, 0.4413], ["O", 0.2137, 0.4104, 0.7525], ["O", 0.1009, 0.2469, 0.5148], ["O", 0.7579, 0.1247, 0.4206], ["O", 0.8278, 0.9622, 0.8762], ["O", 0.2943, 0.9154, 0.4909], ["La", 0.5622, 0.8497, 0.6884], ["O", 0.191, 0.1801, 0.8649], ["O", 0.3794, 0.1372, 0.6082], ["O", 0.9914, 0.6453, 0.4437], ["O", 0.3241, 0.2071, 0.7406], ["La", 0.7787, 0.6062, 0.4108], ["O", 0.6896, 0.3243, 0.8698], ["O", 0.202, 0.9472, 0.25], ["Si", 0.2187, 0.2669, 0.4691], ["O", 0.18, 0.9432, 0.7781], ["O", 0.5946, 0.691, 0.7514], ["La", 0.4396, 0.2573, 0.8427], ["La", 0.146, 0.073, 0.3297], ["Si", 0.8215, 0.1443, 0.5986], ["La", 0.6079, 0.6965, 0.8459], ["O", 0.7127, 0.7724, 0.6455], ["O", 0.4553, 0.9603, 0.3899], ["O", 0.5644, 0.2796, 0.2558], ["O", 0.7442, 0.0149, 0.7513], ["O", 0.7311, 0.3506, 0.4235], ["La", 0.9443, 0.2344, 0.7255], ["O", 0.8344, 0.7377, 0.8166], ["O", 0.7933, 0.334, 0.7235], ["La", 0.431, 0.014, 0.2967], ["O", 0.4091, 0.9379, 0.6789], ["O", 0.9178, 0.6565, 0.7149], ["O", 0.7717, 0.0413, 0.544], ["La", 0.5475, 0.188, 0.7059], ["O", 0.9436, 0.2896, 0.82], ["La", 0.7103, 0.0936, 0.8365], ["O", 0.5062, 0.0883, 0.7969], ["O", 0.4364, 0.6857, 0.425], ["La", 0.1703, 0.797, 0.6925], ["Si", 0.7164, 0.3572, 0.2855], ["Si", 0.2205, 0.544, 0.7207], ["O", 0.1406, 0.1452, 0.4222], ["La", 0.9169, 0.4176, 0.497], ["O", 0.8667, 0.4204, 0.2546], ["O", 0.8177, 0.5402, 0.5448], ["O", 0.4195, 0.4666, 0.8509], ["O", 0.5789, 0.2002, 0.5229], ["La", 0.6616, 0.8314, 0.2303], ["O", 0.2768, 0.4219, 0.4423], ["O", 0.6796, 0.0934, 0.6367], ["La", 0.1742, 0.3645, 0.8523], ["O", 0.2375, 0.6688, 0.7619], ["O", 0.1505, 0.5802, 0.5112], ["Si", 0.4415, 0.5486, 0.4476], ["O", 0.5975, 0.405, 0.7737], ["O", 0.8266, 0.1032, 0.2325], ["La", 0.9133, 0.0413, 0.4635], ["O", 0.1504, 0.5492, 0.2599], ["O", 0.9481, 0.7878, 0.3485], ["La", 0.6199, 0.8859, 0.3811], ["La", 0.8676, 0.4924, 0.6415], ["O", 0.6165, 0.4071, 0.6534], ["La", 0.0515, 0.7748, 0.5278], ["O", 0.0688, 0.7072, 0.8585], ["O", 0.381, 0.1736, 0.3497], ["La", 0.0363, 0.688, 0.2753], ["O", 0.0813, 0.491, 0.6828], ["O", 0.3366, 0.3824, 0.6133], ["O", 0.9814, 0.9395, 0.5389], ["O", 0.943, 0.132, 0.6339], ["La", 0.3295, 0.8545, 0.8285], ["O", 0.8859, 0.8609, 0.2544], ["O", 0.5486, 0.8927, 0.2881], ["La", 0.4664, 0.4636, 0.7095], ["La", 0.0387, 0.936, 0.8594], ["O", 0.4896, 0.5641, 0.5126], ["La", 0.5294, 0.3654, 0.564], ["O", 0.2071, 0.2836, 0.2949], ["O", 0.3554, 0.6111, 0.6789], ["O", 0.3378, 0.2427, 0.4975], ["O", 0.7064, 0.2256, 0.3266], ["O", 0.8855, 0.3117, 0.5846], ["O", 0.9569, 0.3595, 0.375], ["O", 0.0892, 0.709, 0.61], ["O", 0.8886, 0.9924, 0.3487], ["O", 0.0355, 0.0692, 0.7663], ["La", 0.6901, 0.7872, 0.5541], ["O", 0.2124, 0.7917, 0.3318], ["La", 0.8478, 0.8266, 0.7253], ["O", 0.4843, 0.7842, 0.5841], ["La", 0.8344, 0.5069, 0.7953], ["O", 0.3005, 0.0103, 0.8866], ["La", 0.287, 0.5552, 0.5785], ["La", 0.2413, 0.7347, 0.4229], ["O", 0.4828, 0.5778, 0.2407], ["O", 0.5257, 0.4959, 0.4077], ["O", 0.7499, 0.8056, 0.4526], ["Si", 0.8497, 0.8414, 0.3197], ["Si", 0.1713, 0.0658, 0.7411], ["H", 0.1878, 0.9793, 0.2146], ["H", 0.7798, 0.1433, 0.2119], ["H", 0.4184, 0.5299, 0.2107], ["H", 0.2502, 0.5927, 0.2662], ["H", 0.7285, 0.3468, 0.9067], ["H", 0.821, 0.9732, 0.9154], ["H", 0.3161, 0.0101, 0.9256], ["H", 0.056, 0.6719, 0.8959]]}, "structure_after_r2scan": {"lattice_angstrom": [[10.97, 0.0, 0.0], [-5.485, 9.5, 0.0], [0.0, 0.0, 24.143]], "sites_fractional": [["W", 0.1437, 0.6414, 0.0569], ["S", 0.8113, 0.3091, 0.9925], ["S", 0.8097, 0.3067, 0.1225], ["W", 0.3101, 0.9752, 0.0561], ["S", 0.9752, 0.6401, 0.9931], ["S", 0.9777, 0.6412, 0.123], ["W", 0.144, 0.1431, 0.0563], ["S", 0.8114, 0.8064, 0.9917], ["S", 0.8096, 0.8088, 0.1204], ["W", 0.3104, 0.4746, 0.0559], ["S", 0.9792, 0.1444, 0.9911], ["S", 0.977, 0.1406, 0.1216], ["W", 0.4758, 0.8086, 0.0541], ["S", 0.1428, 0.4744, 0.9912], ["S", 0.1445, 0.4746, 0.1217], ["W", 0.4768, 0.3092, 0.0574], ["S", 0.1405, 0.9742, 0.9921], ["S", 0.1444, 0.9764, 0.1213], ["W", 0.6428, 0.6408, 0.056], ["S", 0.3111, 0.308, 0.9912], ["S", 0.3097, 0.3091, 0.122], ["W", 0.8113, 0.9763, 0.0556], ["S", 0.477, 0.641, 0.9899], ["S", 0.4761, 0.6439, 0.1195], ["W", 0.6437, 0.1429, 0.0566], ["S", 0.3076, 0.8072, 0.9905], ["S", 0.3118, 0.8092, 0.1211], ["W", 0.8092, 0.474, 0.058], ["S", 0.4785, 0.1445, 0.9922], ["S", 0.4759, 0.141, 0.122], ["W", 0.9769, 0.8076, 0.0576], ["S", 0.6436, 0.4741, 0.9919], ["S", 0.6426, 0.4757, 0.1228], ["W", 0.977, 0.3078, 0.0572], ["S", 0.6442, 0.9776, 0.9903], ["S", 0.642, 0.974, 0.1195], ["O", 0.6933, 0.7465, 0.3224], ["O", 0.1162, 0.0045, 0.6826], ["La", 0.0042, 0.2951, 0.281], ["O", 0.7478, 0.4995, 0.314], ["La", 0.4691, 0.4056, 0.3051], ["Si", 0.8022, 0.2823, 0.3828], ["O", 0.5227, 0.8592, 0.8529], ["La", 0.1638, 0.1502, 0.5983], ["La", 0.4513, 0.9914, 0.571], ["La", 0.4711, 0.1524, 0.44], ["O", 0.2036, 0.4154, 0.7485], ["O", 0.1092, 0.2641, 0.5176], ["O", 0.7809, 0.1457, 0.4177], ["O", 0.8272, 0.9592, 0.8814], ["O", 0.3041, 0.9266, 0.4858], ["La", 0.5704, 0.859, 0.6874], ["O", 0.1971, 0.1863, 0.8736], ["O", 0.3738, 0.1325, 0.611], ["O", 0.998, 0.6649, 0.4418], ["O", 0.3301, 0.2213, 0.7428], ["La", 0.7883, 0.6257, 0.4051], ["O", 0.7031, 0.3484, 0.8743], ["O", 0.1952, 0.9389, 0.2524], ["Si", 0.2257, 0.2839, 0.4711], ["O", 0.1827, 0.9566, 0.7789], ["O", 0.6013, 0.7044, 0.7506], ["La", 0.4524, 0.2727, 0.8457], ["La", 0.1509, 0.0741, 0.3361], ["Si", 0.8138, 0.1463, 0.5996], ["La", 0.6123, 0.707, 0.8429], ["O", 0.719, 0.7725, 0.6444], ["O", 0.4667, 0.967, 0.3886], ["O", 0.5724, 0.286, 0.2512], ["O", 0.7486, 0.0251, 0.7538], ["O", 0.7395, 0.3635, 0.4198], ["La", 0.9438, 0.2396, 0.725], ["O", 0.8434, 0.7491, 0.8147], ["O", 0.8, 0.3455, 0.7252], ["La", 0.4267, 0.0079, 0.2976], ["O", 0.4108, 0.9376, 0.7077], ["O", 0.9259, 0.67, 0.7097], ["O", 0.7657, 0.0427, 0.5453], ["La", 0.5492, 0.1927, 0.7096], ["O", 0.9449, 0.2948, 0.8221], ["La", 0.717, 0.103, 0.8391], ["O", 0.5219, 0.1149, 0.8033], ["O", 0.4623, 0.7022, 0.427], ["La", 0.1752, 0.812, 0.6883], ["Si", 0.7266, 0.3613, 0.2796], ["Si", 0.2132, 0.5526, 0.718], ["O", 0.1416, 0.1687, 0.4223], ["La", 0.9117, 0.4241, 0.4969], ["O", 0.8703, 0.4112, 0.2451], ["O", 0.8443, 0.56, 0.5504], ["O", 0.4229, 0.479, 0.8555], ["O", 0.5829, 0.2102, 0.5231], ["La", 0.6473, 0.8185, 0.229], ["O", 0.2939, 0.4436, 0.4479], ["O", 0.6713, 0.0977, 0.6378], ["La", 0.1746, 0.3643, 0.8475], ["O", 0.203, 0.6601, 0.7612], ["O", 0.1453, 0.586, 0.5101], ["Si", 0.4627, 0.5592, 0.4449], ["O", 0.6058, 0.4248, 0.777], ["O", 0.8185, 0.1013, 0.2224], ["La", 0.9208, 0.0554, 0.4703], ["O", 0.1608, 0.544, 0.2568], ["O", 0.9599, 0.8062, 0.3408], ["La", 0.6391, 0.9016, 0.3786], ["La", 0.8566, 0.4879, 0.6434], ["O", 0.6133, 0.4078, 0.6548], ["La", 0.0677, 0.7874, 0.5263], ["O", 0.0718, 0.7169, 0.8603], ["O", 0.3894, 0.1777, 0.3487], ["La", 0.0352, 0.6733, 0.2784], ["O", 0.091, 0.5063, 0.6708], ["O", 0.3411, 0.3982, 0.6146], ["O", 0.9946, 0.9523, 0.5414], ["O", 0.9341, 0.1326, 0.6356], ["La", 0.3401, 0.8723, 0.8167], ["O", 0.8749, 0.8458, 0.2422], ["O", 0.5513, 0.8954, 0.2857], ["La", 0.4695, 0.4752, 0.7076], ["La", 0.0454, 0.9433, 0.8601], ["O", 0.5344, 0.5695, 0.5055], ["La", 0.5262, 0.3682, 0.5648], ["O", 0.2104, 0.2771, 0.2913], ["O", 0.3601, 0.6302, 0.6834], ["O", 0.3395, 0.2477, 0.4972], ["O", 0.7133, 0.2323, 0.3233], ["O", 0.879, 0.313, 0.5843], ["O", 0.9662, 0.3805, 0.3662], ["O", 0.2086, 0.7837, 0.599], ["O", 0.8998, 0.0104, 0.3308], ["O", 0.0446, 0.0895, 0.7703], ["La", 0.6944, 0.788, 0.5535], ["O", 0.2207, 0.7774, 0.3312], ["La", 0.8564, 0.8399, 0.7239], ["O", 0.4894, 0.7864, 0.5833], ["La", 0.8454, 0.5247, 0.7956], ["O", 0.305, 0.0101, 0.8859], ["La", 0.2729, 0.5728, 0.584], ["La", 0.2548, 0.7364, 0.4232], ["O", 0.4631, 0.57, 0.2392], ["O", 0.5299, 0.5009, 0.3987], ["O", 0.7725, 0.8252, 0.4469], ["Si", 0.8591, 0.8522, 0.3084], ["Si", 0.1761, 0.0809, 0.743], ["H", 0.1613, 0.9693, 0.2215], ["H", 0.7592, 0.1424, 0.2172], ["H", 0.3646, 0.5392, 0.2317], ["H", 0.2492, 0.6035, 0.2754], ["H", 0.7611, 0.3813, 0.9069], ["H", 0.8216, 0.9777, 0.92], ["H", 0.3243, 0.9904, 0.9228], ["H", 0.0697, 0.6813, 0.897]]}, "definitions": "The barrier for holes is the channel's valence edge less the insulator's, and that for electrons is the insulator's conduction edge less the channel's. By our own rule, the glass's valence edge passes over one filled level for every 20 anions, which in oxides usually puts it 0.2 to 0.7 eV under the highest, and with nitrogen can put it further. Its conduction edge passes over up to as many empty levels that are spread over fewer than ten atoms.", "run_times": ["r²SCAN and HSE06 on the channel in our DFT code, 2 runs (3 to 12 atoms): 22 to 28 s each on 16 vCPUs (AMD EPYC, Intel Xeon).", "melt, quench and vibrations of the glass with PET-MAD, 6 runs (91 atoms): 763 to 1,144 s each on 4 vCPUs (Intel Xeon).", "r²SCAN relaxation of the glass in our DFT code, 6 runs (91 atoms): 180 to 575 s each on 16 vCPUs (AMD EPYC, Intel Xeon).", "levels of the glass in our DFT code, once with HSE06 and twice with dielectric-dependent PBE0, 6 runs (91 atoms): 192 to 446 s each on 16 vCPUs (AMD EPYC, Intel Xeon).", "melt and quench of the film with PET-MAD, 16 runs (116 atoms): 871 to 2,004 s each on 4 vCPUs (AMD EPYC, Intel Xeon).", "relaxation of the sheet on the film with PET-MAD and D3, 16 runs (152 atoms): 375 to 626 s each on 4 vCPUs (AMD EPYC).", "r²SCAN+rVV10 relaxation of the stack in our DFT code, 16 runs (152 atoms): 110 to 312 s each on 16 vCPUs (AMD EPYC, Intel Xeon)."]}